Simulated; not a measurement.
{"formula": "Ir4Ga8B", "space_group": "I4_1/acd", "property": "Mössbauer parameters", "of": {"nucleus": "193Ir"}, "method": {"name": "r²SCAN", "program": "dft", "known_error": "These runs use's own PAW data, which differ from the ground state's."}, "notes": ["Spin–orbit coupling is left out, which can move the gradients at and beside Ir. In our tests it moved some heavy elements' by next to nothing, and Bi's in Bi₂Se₃ by over half."], "structure": {"origin_choice": 2, "cell": {"a": 8.532, "c": 21.094}, "sites": [["Ir", "16d", 0, 0.25, 0.0228], ["Ir", "16f", 0.1763, 0.4263, 0.125], ["Ga", "32g", 0.0614, 0.035, 0.3117], ["Ga", "32g", 0.0638, 0.0346, 0.4406], ["B", "8b", 0, 0.25, 0.125]], "relaxed_in": "r²SCAN", "starting_structure": "a measured one from the Crystallography Open Database"}, "values": {"sites": {"Ir1": {"isomer_shift_mm_per_s": -0.18, "quadrupole_splitting_mm_per_s": 1.67, "Vzz_1e21_V_per_m2": 10.9, "asymmetry": 0.0, "Vzz_axis": "at right angles to c"}, "Ir2": {"isomer_shift_mm_per_s": -0.25, "quadrupole_splitting_mm_per_s": 1.79, "Vzz_1e21_V_per_m2": 11.5, "asymmetry": 0.18, "Vzz_axis": "along c"}}, "mean_isomer_shift_mm_per_s": -0.22}, "ground_state": {"method": "r²SCAN", "program": "dft", "energy_above_hull_meV_per_atom": 0, "magnetic_order": "none"}, "notes_on_the_results": {"notes": ["The parameters are for atoms at rest. Velocities are for the γ ray of 73 keV. The splitting has the sign of eQVzz, for the ground level's tabulated quadrupole moment Q of +751 mb (Stone, IAEA, INDC(NDS)-0833, 2021). A site's number counts its element's sites in the structure's order.", "By Löwdin's projections in the DFT code, Ir1's d orbitals hold 8.04 electrons, and dxy + dx²−y² − (dxz + dyz)/2 − dz² is −0.16, with z along the axis of Vzz; Ir2's d orbitals hold 8.03 electrons, and dxy + dx²−y² − (dxz + dyz)/2 − dz² is −0.17, with z along the axis of Vzz. These counts move charge from anions to cations, so they compare only between sites with like neighbours, and to about 0.03 electron. A positive imbalance makes Vzz more positive, but uneven p orbitals, which aren't counted, often outweigh it.", "The isomer shift is against Ir metal, from the density at the nucleus by a straight line that is fitted to the measured shifts of 7 sites. So few sites make the known error itself unsure, and five of them are complex ions, which we calculated in salts of our own choice.", "The remaining notes are on the crystal's structure and ground state.", "The ground state's Fermi level lies about 0.7 eV below a gap of about 0.5 eV, with 4 holes between them for every 52 atoms."]}, "run_times": {"this_property": ["r²SCAN single point with electric field gradients (52 atoms, 147 k-points): 2.0 min on 4 vCPUs (Intel Xeon).", "r²SCAN single point with electric field gradients on a coarser k-mesh as a check (52 atoms, 75 k-points): 97 s on 4 vCPUs (Intel Xeon).", "r²SCAN single point (52 atoms, 147 k-points): 93 s on 16 vCPUs (AMD EPYC).", "Together these used 39 vCPU-minutes."]}}